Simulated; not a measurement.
{"formula": "Na4Se3S", "space_group": "P3m1", "property": "band gap", "method": {"name": "HSE06, without phonons or spin–orbit coupling, but for the values that name the coupling", "program": "dft", "known_error": "In our tests on 150 semiconductors to which it gave 1 to 4 eV, HSE06 missed the measured gap by 0.3 eV on average, and was up to about 1 eV too narrow in ionic ones."}, "notes": ["The change that spin–orbit coupling makes to the gap is from HSE06 made self-consistent with it.", "In our tests on 16 gaps under 4 eV, HSE06 with the coupling was 0.2 eV narrower than measured on average, and it can be 1 eV narrower in an ionic crystal."], "structure": {"cell": {"a": 4.608, "c": 10.628}, "sites": [["Na", "1a", 0, 0, 0], ["Na", "1a", 0, 0, 0.492], ["Na", "1b", "1/3", "2/3", 0.234], ["Na", "1c", "2/3", "1/3", 0.7467], ["Se", "1b", "1/3", "2/3", 0.6301], ["Se", "1b", "1/3", "2/3", 0.86], ["Se", "1c", "2/3", "1/3", 0.3519], ["S", "1c", "2/3", "1/3", 0.1348]], "relaxed_in": "r²SCAN", "starting_structure": "a calculated one from the Open Quantum Materials Database"}, "values": {"band_gap_eV": 1.59, "gap_type": "direct", "valence_top_at": "Γ", "conduction_bottom_at": "Γ", "least_direct_gap_eV": 1.59, "band_gap_with_spin_orbit_eV": 1.46, "least_direct_gap_with_spin_orbit_eV": 1.46}, "ground_state": {"method": "r²SCAN", "program": "dft", "energy_above_hull_meV_per_atom": 6, "band_gap_eV": 0.98, "magnetic_order": "none"}, "run_times": {"this_property": ["HSE06 single point (8 atoms, 72 k-points): 8 s on 16 vCPUs (AMD EPYC).", "r²SCAN+SOC single point with band energies (8 atoms, 72 k-points, with a search for the band edges over many further k-points): 7 s on 16 vCPUs (AMD EPYC).", "HSE06+SOC single point (8 atoms, 72 k-points): 69 s on 16 vCPUs (AMD EPYC).", "Together these used 22 vCPU-minutes."]}}